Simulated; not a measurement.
{"formula": "ZrSnTe3", "space_group": "Pnma", "property": "spin–orbit splittings at the band edges", "method": {"name": "r²SCAN with spin–orbit coupling", "program": "dft", "known_error": "In our tests on 11 semiconductors with no atom heavier than tellurium, r²SCAN's split-off energies were typically 5% under the measured ones (in Carrier and Wei, arXiv:cond-mat/0403409), while its gaps are usually too narrow, and its spin splittings have had only one test against measurement (Sakano et al., arXiv:1205.3005)."}, "notes": ["The bands, and so the gap, were made self-consistent with spin–orbit coupling, with no atom moved.", "The crystal has an inversion, which with time reversal keeps every level twofold, so no band's spins are split.", "Coordinates of k are in the reciprocal axes of the conventional cell.", "The remaining notes are on the crystal's structure and ground state.", "The ground state's band edges weren't searched for again with spin–orbit coupling, so its gap with that may be too wide. The ground state's two gaps alone don't show whether spin–orbit coupling has inverted the bands.", "With spin–orbit coupling a gap in r²SCAN+rVV10 is usually too narrow, unless the bands are inverted, so it needn't be nearer the real one than the gap without."], "caution": "Some of these results are doubtful; see the notes after them.", "values": {"r²SCAN_gap_without_the_coupling_eV": 0.39, "r²SCAN_gap_with_the_coupling_eV": 0.21, "valence_top_at": "Γ", "conduction_bottom_at": "near k = (0.46, 0, 0)", "valence_spin_splitting_meV": 0, "valence_spin_splitting_coefficient_α_eV_Å": 0, "conduction_spin_splitting_meV": 0, "conduction_spin_splitting_coefficient_α_eV_Å": 0}, "structure": {"cell": {"a": 10.411, "b": 4.1, "c": 15.469}, "sites": [["Zr", "4c", 0.1569, 0.25, 0.0465], ["Sn", "4c", 0.0573, 0.25, 0.6588], ["Te", "4c", 0.0151, 0.25, 0.8857], ["Te", "4c", 0.1692, 0.25, 0.4809], ["Te", "4c", 0.2647, 0.25, 0.2197]], "relaxed_in": "r²SCAN+rVV10", "starting_structure": "a guess, made by putting other elements into another crystal's structure, and relaxing or resizing it with learned potentials"}, "ground_state": {"method": "r²SCAN+rVV10", "program": "dft", "energy_above_hull_meV_per_atom": 22, "magnetic_order": "none"}, "notes_on_the_results": {"notes": ["In so narrow a gap the coupling may have inverted the bands, which this calculation doesn't check.", "Without the coupling, neither edge is a threefold level that lies clear of the other bands, so no split-off energy is given.", "The remaining notes are on the crystal's structure and ground state.", "In r²SCAN+rVV10, a gap as narrow as this crystal's is often half the real one, or less."]}, "run_times": {"this_property": ["r²SCAN single point, 2 runs (20 atoms): 15 s (16 k-points) and 28 s (60 k-points) on 4 vCPUs (AMD EPYC).", "r²SCAN single point with band energies, 3 runs (20 atoms, 32 k-points): from 12 s (bands at 10 k-points) to 30 s (bands at 65 k-points) on 16 vCPUs (AMD EPYC), summing to 57 s.", "r²SCAN+SOC single point with band energies (20 atoms, 32 k-points, with a search for the band edges over many further k-points): 37 s on 16 vCPUs (AMD EPYC).", "Together these used 28 vCPU-minutes."]}}